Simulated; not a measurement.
{"formula": "Sr2GeSi", "space_group": "Amm2", "property": "electric field gradients and quadrupole couplings", "method": {"name": "r²SCAN", "program": "dft", "known_error": "In our tests on 74 crystals, 83 quadrupole couplings of various elements lay typically 10% from the measured ones, and within 25% four times in five, though small ones can be far off."}, "notes": ["The gradients are for atoms at rest. Vzz is the tensor's principal value of largest size. A coupling is the size of eQVzz/h, for the isotope's tabulated quadrupole moment Q (Stone, IAEA, INDC(NDS)-0833, 2021). A site's number counts its element's sites in the structure's order."], "caution": "Some of these results are doubtful; see the notes after them.", "structure": {"cell": {"a": 4.119, "b": 4.829, "c": 11.35}, "sites": [["Sr", "2a", 0, 0, 0], ["Sr", "2b", 0.5, 0, 0.275], ["Ge", "2a", 0, 0, 0.7045], ["Si", "2b", 0.5, 0, 0.5704]], "relaxed_in": "r²SCAN", "starting_structure": "a calculated one from the Open Quantum Materials Database"}, "values": {"sites": {"Sr1": {"Vzz_1e21_V_per_m2": -2.01, "asymmetry": 0.86, "isotope": "87Sr", "quadrupole_coupling_size_MHz": 14.8, "highest_NQR_line_MHz": 2.32}, "Sr2": {"Vzz_1e21_V_per_m2": -1.46, "asymmetry": 0.38, "isotope": "87Sr", "quadrupole_coupling_size_MHz": 10.8, "highest_NQR_line_MHz": 1.78}, "Ge": {"Vzz_1e21_V_per_m2": -10.8, "asymmetry": 0.74, "Vzz_axis": "along b", "isotope": "73Ge", "quadrupole_coupling_size_MHz": 51.1, "highest_NQR_line_MHz": 8.13}, "Si": {"Vzz_1e21_V_per_m2": -4.37, "asymmetry": 0.81}}}, "ground_state": {"method": "r²SCAN", "program": "dft", "energy_above_hull_meV_per_atom": 6, "magnetic_order": "none"}, "notes_on_the_results": {"notes": ["By Löwdin's projections, Ge's p orbital along the axis of Vzz holds 1.19 electrons, and the two across it 0.92 each on average. These counts move charge from anions to cations, so they compare only between sites with like neighbours, and to about 0.03 electron. In our tests such counts followed large changes of a gradient, but not always those of about 10%.", "At Sr1, Sr2 and Si, a coarser mesh of k-points may change the gradient by up to a quarter, or by 0.04 × 10²¹ V/m² where it is small.", "Where the asymmetry is near 1, Vzz's sign and axis say little."]}, "run_times": {"this_property": ["r²SCAN single point with electric field gradients, 2 runs (4 atoms): 15 s (3,672 k-points) and 30 s (9,072 k-points) on 16 vCPUs (AMD EPYC).", "r²SCAN single point (4 atoms, 1,920 k-points): 35 s on 4 vCPUs (AMD EPYC).", "Together these used 14 vCPU-minutes."]}}